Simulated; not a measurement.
{"formula": "C5H7N5O6", "space_group": "P-1", "property": "Bader charges", "method": {"name": "r²SCAN+rVV10, with Bader's analysis of the density", "program": "our DFT code", "known_error": "In our tests on over 100 crystals, our DFT code's and VASP's mean charges of an element differed by 0.01 e in the median, and by about 0.3 e at most, in perchlorates, where our DFT code's match a calculation with all the electrons."}, "notes": ["Sites are numbered by element in the order of the structure's list, and are given only where an element's atoms differ by 0.05 e or more.", "A Bader charge is not an oxidation state: in a salt it's usually smaller, and in an alloy it also counts how the atoms share the space.", "Our own script averages the atoms' charges, and gives any maximum of the density on a bond between two like atoms of a non-metal or metalloid to those atoms.", "The remaining notes are on the crystal's structure and ground state.", "In a crystal of molecules, the gap in r²SCAN+rVV10 was typically 35 to 45% narrower than by G₀W₀ in our tests."], "values": {"mean_charges_e": {"C": 1.23, "H": 0.54, "O": -0.91, "N": -0.9}, "charges_of_unlike_sites_e": {"C1": 1.14, "C2": 0.49, "C3": 1.03, "C4": 2.0, "C5": 1.52, "H1": 0.25, "H2": 0.53, "H3": 0.57, "H4": 0.6, "H5": 0.56, "H6": 0.64, "H7": 0.64, "O1": -1.25, "O2": -0.55, "O3": -1.23, "O4": -0.59, "O5": -1.26, "O6": -0.59, "N1": -1.31, "N2": -1.33, "N3": -1.37, "N4": -1.35, "N5": 0.88}, "mean_basin_volumes_Å3": {"C": 6.2, "H": 2.2, "O": 15.8, "N": 11.8}}, "structure": {"cell": {"a": 4.855, "b": 7.303, "c": 11.969, "alpha": 81.89, "beta": 79.07, "gamma": 74.49}, "sites": [["C", "2i", 0.0063, 0.219, 0.1571], ["C", "2i", 0.0819, 0.994, 0.2962], ["C", "2i", 0.0904, 0.0531, 0.7682], ["C", "2i", 0.1181, 0.3312, 0.6457], ["C", "2i", 0.1676, 0.8779, 0.3956], ["H", "2i", 0.0092, 0.3476, 0.1013], ["H", "2i", 0.1047, 0.628, 0.4885], ["H", "2i", 0.2582, 0.8946, 0.9206], ["H", "2i", 0.2603, 0.2364, 0.2828], ["H", "2i", 0.3048, 0.2621, 0.7908], ["H", "2i", 0.4622, 0.5999, 0.6563], ["H", "2i", 0.4845, 0.7838, 0.5755], ["O", "2i", 0.2089, 0.4758, 0.6164], ["O", "2i", 0.209, 0.6044, 0.0541], ["O", "2i", 0.3221, 0.9099, 0.4571], ["O", "2i", 0.4503, 0.8218, 0.0348], ["O", "2i", 0.4378, 0.2985, 0.3602], ["O", "2i", 0.5037, 0.4036, 0.8261], ["N", "2i", 0.0557, 0.7187, 0.4167], ["N", "2i", 0.1355, 0.9113, 0.8552], ["N", "2i", 0.1387, 0.1644, 0.2471], ["N", "2i", 0.187, 0.2138, 0.7421], ["N", "2i", 0.3846, 0.6724, 0.087]], "relaxed_in": "r²SCAN+rVV10", "starting_structure": "a measured one from the Crystallography Open Database"}, "ground_state": {"method": "r²SCAN+rVV10", "program": "our DFT code", "energy_above_hull_meV_per_atom": 254, "magnetic_order": "none"}, "notes_on_the_results": {"notes": ["The remaining notes are on the crystal's structure and ground state.", "Its volume ends 8% smaller than in the measured structure from which it began. The calculation leaves out thermal and zero-point expansion."]}, "run_times": {"this_property": ["Our DFT code, r²SCAN+rVV10 single point with Bader charges (46 atoms, 112 k-points): 30 s on 16 vCPUs (AMD EPYC)."]}}